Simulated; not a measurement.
{"formula": "CaSeO4", "space_group": "Cmce", "property": "Bader charges", "method": {"name": "r²SCAN, with Bader's analysis of the density", "program": "our DFT code", "known_error": "In our tests on over 100 crystals, our DFT code's and VASP's mean charges of an element differed by 0.01 e in the median, and by about 0.3 e at most, in perchlorates, where our DFT code's match a calculation with all the electrons."}, "notes": ["A Bader charge is not an oxidation state: in a salt it's usually smaller, and in an alloy it also counts how the atoms share the space.", "Our own script averages the atoms' charges, and gives any maximum of the density on a bond between two like atoms of a non-metal or metalloid to those atoms.", "The remaining notes are on the crystal's structure and ground state.", "The gap in r²SCAN is typically 20 to 30% too narrow, by our tests."], "values": {"mean_charges_e": {"Ca": 1.68, "Se": 3.0, "O": -1.17}, "mean_basin_volumes_Å3": {"Ca": 11.7, "Se": 7.9, "O": 15.8}}, "structure": {"cell": {"a": 7.204, "b": 14.414, "c": 6.376}, "sites": [["Ca", "8f", 0, 0.1247, 0.1204], ["Se", "8f", 0, 0.1233, 0.6165], ["O", "8f", 0, 0.0389, 0.7899], ["O", "8f", 0, 0.2184, 0.759], ["O", "16g", 0.1786, 0.1192, 0.4563]], "relaxed_in": "r²SCAN", "starting_structure": "a calculated one from the Materials Project"}, "ground_state": {"method": "r²SCAN", "program": "our DFT code", "energy_above_hull_meV_per_atom": 0, "magnetic_order": "none"}, "run_times": {"this_property": ["Our DFT code, r²SCAN single point with Bader charges (24 atoms, 120 k-points): 10 s on 16 vCPUs (AMD EPYC)."]}}